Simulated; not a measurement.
{"material": "amorphous SiO₂/largely crystalline HfO₂ with an oxide layer of 75% Dy and 25% Ge", "family": "dipole layers between amorphous silica and largely crystalline hafnia", "design": {"dopant": "Ge", "codopant": "Dy", "share": 75}, "added_cations_1e14_per_cm2": {"Dy": 5.44, "Ge": 1.81}, "method": "Learned potentials made this structure. NEP89 quenched the two films, and PET-MAD relaxed them, and then, with every mass set to 25 u, melted the middle of the stack at 5000 K, held it at 3200 K for 4.5 ps, cooled it to 1400 K in 9 ps and then to 100 K, and relaxed it. r²SCAN in our DFT code at 500 eV (PAW, Γ point, dipole correction) then relaxed it for up to 12 steps, towards 0.12 eV/Å. Atoms tagged 0 stayed where the potentials put them, and those tagged 2 moved as one body. The undoped stacks' and crystalline oxides' values were calculated beforehand in our DFT code, with the same PAW files. A threshold shift is the vacuum step of a blank, which is the same stack with a layer of HfO₂, less this stack's. The learned potential is poor for open 4f shells, so it melted Y in place of Dy, and only the DFT relaxation tells the two apart. There Dy is trivalent, with its 4f electrons held in the core, so their levels are left out of the gap.", "check_against_measurements": "This method missed its check: for six elements, differences between mean shifts were 0.32 V off, where 0.25 was allowed and predicting no change gives 0.44. That supports a large change's direction, and not its size. The other quantities are unchecked. Measured with Dy alone, in other stacks: about −0.25 V from a 1 nm cap, of which an unknown share reached the interface (Van Elshocht et al., Journal of Vacuum Science and Technology B 27, 209, 2009). No measured shift was compared for Ge.", "limits": "There is no silicon channel, gate metal or fixed charge, and the layer was put at the interface by hand. The potentials have no explicit long-range electrostatics. PET-MAD's energies favour large dipoles more than r²SCAN's do, so it probably exaggerates differences between layers. The slab's free faces can set its gap. The melt's height is fixed by an assumed volume for each oxide, which the added thickness mostly repeats.", "note": "This is one small glass. Its step scatters from glass to glass by 0.6 to 1.2 V, depending on the layer, so only the mean of many is a prediction. A state's shares are as our DFT code divides it among the atoms, and another division would give other shares.", "caution": "Some of these results are doubtful; see the notes after them.", "zero_of_the_shifts": "The blank only adds HfO₂ to HfO₂, which should shift nothing, yet its vacuum step lies 0.26 ± 0.05 V from that of the stack with no layer, for an unknown cause. So the zero of these shifts is unsure by about that much, and those from the blank were mostly more negative than the measured ones.", "threshold_shift_of_all_cells_V": {"mean": -0.312, "standard_error": 0.073, "cells": 125, "mean_from_the_stack_with_no_layer": -0.043}, "r2SCAN": {"vacuum_step_hafnia_less_silica_eV": -1.103, "slab_gap_eV": 4.137, "highest_filled_state_shares": {"O": 0.96, "Si": 0.0, "Hf": 0.04, "Dy": 0.0, "Ge": 0.0}, "lowest_empty_state_shares": {"O": 0.42, "Si": 0.0, "Hf": 0.54, "Dy": 0.01, "Ge": 0.03}, "threshold_shift_V": -0.312, "largest_force_left_eV_per_angstrom": 0.051, "dopants": {"Dy": {"effective_coordination_number": 5.51, "oxygen_bond_angstrom": 2.263, "share_of_its_oxygens_on_Si": 0.29, "share_of_its_oxygens_on_Hf": 0.77}, "Ge": {"effective_coordination_number": 3.95, "oxygen_bond_angstrom": 1.759, "share_of_its_oxygens_on_Si": 0.38, "share_of_its_oxygens_on_Hf": 0.38}}, "Si_O_Si_bridges": 43, "oxygens_on_one_Si": 10, "O_O_bonds": 0}, "structure_from_the_learned_potentials": {"cell_angstrom": [10.5, 10.5, 29.0], "elements": "O O O O O Si Si O Si Si Si O Si Si O O O Si O Si Si O O Si Si Si O O O O O Si O O O O O O O O Si O O O Si O O O O O O O O Si O O O Si Si O Si Si Si O Si O Si O O O O O Hf O O O Hf O Hf O O O O O O O Hf O O O Hf Hf O O O O Hf O O O O O O Hf Hf O Hf O Hf O O Hf O O Hf Hf O O Hf O Hf O Hf O Hf O Hf O O Hf O Hf O O Hf O O O O O O O Hf Hf Dy O O O Ge O O O O O O Ge O Dy Dy O Dy O Dy O Dy", "tags": "101011000000111100101101001100010011001110100001010111001011010010110110211222221212112212212221212111111112222111222112211211122212121221211211111111111111111111111", "positions_angstrom": [[9.767, 7.672, 10.471], [6.463, 9.793, 5.173], [8.346, 6.126, 12.118], [7.145, 3.904, 5.554], [6.084, 4.761, 12.214], [9.355, 0.868, 8.947], [5.062, 9.721, 6.011], [4.737, 3.018, 6.097], [2.286, 0.317, 6.091], [1.471, 7.931, 7.36], [6.609, 5.971, 8.446], [3.157, 4.156, 7.827], [1.976, 5.473, 11.84], [9.63, 6.202, 11.144], [1.286, 8.166, 8.941], [4.399, 3.476, 13.694], [5.326, 6.929, 8.072], [5.747, 4.28, 6.289], [3.105, 6.424, 12.365], [3.699, 2.698, 7.287], [0.392, 8.806, 10.117], [4.76, 2.66, 11.127], [3.79, 0.089, 5.455], [5.441, 3.279, 12.495], [8.681, 3.822, 6.122], [6.807, 9.943, 8.441], [10.07, 10.153, 9.748], [2.821, 0.854, 12.564], [4.597, 8.189, 5.902], [6.177, 4.528, 7.84], [0.676, 4.201, 8.466], [3.862, 1.927, 9.985], [8.748, 3.639, 7.742], [8.982, 10.395, 5.234], [0.44, 6.105, 12.107], [6.789, 5.957, 10.017], [1.889, 9.407, 6.803], [8.011, 6.479, 7.726], [9.692, 2.287, 9.682], [7.724, 0.709, 8.926], [2.139, 4.106, 9.112], [4.516, 2.015, 8.506], [6.63, 2.227, 12.885], [9.978, 0.842, 7.45], [9.97, 1.032, 5.834], [5.452, 10.163, 7.55], [8.366, 7.775, 5.411], [2.426, 2.714, 9.903], [2.732, 6.909, 7.108], [1.457, 9.129, 11.315], [0.962, 0.732, 5.227], [6.669, 10.105, 12.503], [3.574, 0.329, 10.046], [9.775, 0.844, 15.199], [9.45, 2.54, 5.475], [2.49, 1.681, 6.964], [4.315, 9.046, 11.914], [7.912, 9.303, 5.752], [5.927, 9.045, 11.5], [6.349, 9.253, 9.917], [9.066, 6.73, 6.466], [6.804, 6.058, 11.619], [4.341, 6.862, 6.762], [4.889, 5.607, 5.857], [6.891, 0.802, 13.624], [9.337, 5.275, 5.784], [9.725, 3.776, 9.025], [6.193, 7.509, 12.04], [0.046, 7.358, 6.796], [2.214, 5.243, 10.254], [9.441, 4.943, 10.123], [7.828, 9.237, 7.386], [9.588, 9.38, 22.287], [8.792, 4.168, 17.809], [1.679, 2.917, 18.814], [0.201, 0.63, 22.007], [6.919, 7.63, 23.378], [5.768, 2.38, 23.817], [4.329, 2.378, 22.297], [2.96, 9.372, 23.759], [7.267, 6.466, 16.505], [0.516, 5.881, 23.823], [4.124, 5.892, 20.248], [5.769, 5.884, 23.817], [10.45, 7.552, 17.364], [7.078, 1.982, 19.195], [6.92, 4.131, 23.383], [2.959, 5.875, 23.771], [6.861, 9.756, 20.06], [0.201, 4.129, 22.01], [9.585, 2.381, 22.29], [6.931, 7.661, 19.986], [2.923, 0.629, 21.812], [5.448, 4.128, 22.001], [2.96, 2.371, 23.776], [3.712, 2.008, 15.737], [9.587, 5.881, 22.286], [9.431, 2.527, 20.014], [0.516, 2.378, 23.827], [8.403, 7.66, 18.76], [4.068, 9.602, 20.121], [4.063, 4.488, 17.771], [5.352, 8.648, 15.826], [0.831, 5.307, 14.548], [10.483, 7.414, 19.332], [9.535, 5.704, 20.176], [8.622, 0.355, 19.558], [5.45, 7.627, 21.992], [4.331, 5.876, 22.296], [2.926, 7.616, 21.811], [8.207, 2.384, 23.755], [4.182, 0.063, 16.046], [2.984, 9.471, 14.86], [1.575, 8.722, 19.39], [1.668, 7.626, 23.396], [1.666, 4.125, 23.403], [8.176, 4.13, 21.798], [5.319, 0.602, 17.688], [3.305, 7.629, 19.451], [8.176, 0.634, 21.798], [6.917, 0.631, 23.38], [3.241, 7.496, 17.423], [5.47, 0.729, 19.626], [8.207, 9.381, 23.748], [2.998, 4.386, 19.467], [6.646, 3.766, 16.063], [4.173, 4.013, 15.834], [2.924, 4.118, 21.819], [0.517, 9.378, 23.824], [4.333, 9.377, 22.289], [2.698, 10.397, 17.425], [1.668, 0.626, 23.398], [10.061, 9.813, 15.705], [0.204, 7.631, 22.002], [8.093, 4.318, 19.749], [5.768, 9.38, 23.81], [8.208, 5.884, 23.75], [9.646, 9.265, 20.248], [8.178, 7.628, 21.795], [0.039, 0.714, 18.656], [4.176, 2.242, 20.12], [5.446, 0.63, 21.995], [5.16, 7.052, 16.859], [10.368, 2.594, 18.182], [2.34, 2.32, 13.918], [9.45, 5.066, 15.275], [5.376, 7.716, 18.768], [1.736, 6.03, 19.353], [8.014, 4.879, 16.29], [0.474, 1.535, 14.454], [6.747, 5.635, 19.871], [1.672, 4.231, 12.877], [8.072, 10.34, 17.702], [8.386, 0.785, 14.284], [2.128, 4.204, 15.51], [2.924, 10.079, 11.479], [5.981, 0.687, 14.966], [1.543, 8.748, 16.414], [8.542, 8.454, 16.752], [1.626, 7.022, 14.822], [3.747, 7.622, 13.963], [4.519, 5.95, 15.275], [2.13, 0.409, 19.468], [9.386, 1.896, 16.452], [7.079, 1.627, 16.798]]}, "structure_after_r2SCAN": {"cell_angstrom": [10.5, 10.5, 29.0], "elements": "O O O O O Si Si O Si Si Si O Si Si O O O Si O Si Si O O Si Si Si O O O O O Si O O O O O O O O Si O O O Si O O O O O O O O Si O O O Si Si O Si Si Si O Si O Si O O O O O Hf O O O Hf O Hf O O O O O O O Hf O O O Hf Hf O O O O Hf O O O O O O Hf Hf O Hf O Hf O O Hf O O Hf Hf O O Hf O Hf O Hf O Hf O Hf O O Hf O Hf O O Hf O O O O O O O Hf Hf Dy O O O Ge O O O O O O Ge O Dy Dy O Dy O Dy O Dy", "tags": "101011000000111100101101001100010011001110100001010111001011010010110110211222221212112212212221212111111112222111222112211211122212121221211211111111111111111111111", "positions_angstrom": [[9.765, 7.662, 10.487], [6.463, 9.793, 5.173], [8.373, 6.082, 12.124], [7.145, 3.904, 5.554], [6.133, 4.657, 12.177], [9.351, 0.861, 8.949], [5.062, 9.721, 6.011], [4.737, 3.018, 6.097], [2.286, 0.317, 6.091], [1.471, 7.931, 7.36], [6.609, 5.971, 8.446], [3.157, 4.156, 7.827], [1.998, 5.395, 11.768], [9.65, 6.183, 11.142], [1.277, 8.167, 8.939], [4.397, 3.312, 13.583], [5.326, 6.929, 8.072], [5.747, 4.28, 6.289], [3.193, 6.248, 12.287], [3.699, 2.698, 7.287], [0.381, 8.797, 10.12], [4.803, 2.591, 11.042], [3.79, 0.089, 5.455], [5.475, 3.173, 12.416], [8.681, 3.822, 6.122], [6.807, 9.943, 8.441], [10.056, 10.137, 9.74], [3.088, 0.771, 12.521], [4.597, 8.189, 5.902], [6.177, 4.528, 7.84], [0.676, 4.201, 8.466], [3.839, 1.876, 9.962], [8.748, 3.639, 7.742], [8.982, 10.395, 5.234], [0.482, 6.078, 12.077], [6.822, 5.915, 10.007], [1.889, 9.407, 6.803], [8.011, 6.479, 7.726], [9.698, 2.279, 9.679], [7.718, 0.706, 8.935], [2.138, 4.084, 9.092], [4.516, 2.015, 8.506], [6.692, 2.132, 12.766], [9.978, 0.842, 7.45], [9.97, 1.032, 5.834], [5.452, 10.163, 7.55], [8.366, 7.775, 5.411], [2.418, 2.698, 9.899], [2.732, 6.909, 7.108], [1.441, 9.128, 11.318], [0.962, 0.732, 5.227], [6.639, 10.006, 12.37], [3.503, 0.283, 9.957], [9.795, 0.589, 14.96], [9.45, 2.54, 5.475], [2.49, 1.681, 6.964], [4.293, 8.887, 11.756], [7.912, 9.303, 5.752], [5.906, 8.919, 11.41], [6.363, 9.159, 9.849], [9.066, 6.73, 6.466], [6.833, 5.973, 11.611], [4.341, 6.862, 6.762], [4.889, 5.607, 5.857], [6.838, 0.685, 13.481], [9.337, 5.275, 5.784], [9.729, 3.766, 9.022], [6.201, 7.418, 12.012], [0.046, 7.358, 6.796], [2.214, 5.255, 10.178], [9.448, 4.935, 10.115], [7.828, 9.237, 7.386], [9.589, 9.077, 22.033], [8.796, 3.894, 17.575], [1.693, 2.618, 18.622], [0.202, 0.328, 21.754], [6.92, 7.327, 23.124], [5.769, 2.077, 23.563], [4.329, 2.076, 22.044], [2.961, 9.069, 23.506], [7.256, 6.227, 16.263], [0.517, 5.578, 23.569], [4.126, 5.608, 20.004], [5.769, 5.581, 23.563], [10.458, 7.248, 17.1], [7.105, 1.674, 18.94], [6.921, 3.828, 23.129], [2.96, 5.572, 23.517], [6.863, 9.466, 19.785], [0.202, 3.826, 21.757], [9.586, 2.078, 22.036], [6.968, 7.371, 19.737], [2.924, 0.326, 21.558], [5.449, 3.826, 21.747], [2.96, 2.068, 23.522], [3.528, 1.832, 15.547], [9.588, 5.578, 22.032], [9.438, 2.243, 19.791], [0.517, 2.075, 23.573], [8.406, 7.379, 18.474], [4.063, 9.306, 19.871], [4.08, 4.196, 17.602], [5.311, 8.448, 15.549], [0.815, 5.196, 14.412], [10.481, 7.111, 19.071], [9.524, 5.408, 19.925], [8.629, 0.062, 19.304], [5.45, 7.324, 21.738], [4.332, 5.574, 22.043], [2.927, 7.314, 21.558], [8.208, 2.081, 23.501], [4.12, -0.066, 15.826], [2.906, 9.328, 14.695], [1.565, 8.439, 19.066], [1.669, 7.323, 23.142], [1.667, 3.822, 23.149], [8.177, 3.827, 21.544], [5.37, 0.356, 17.408], [3.315, 7.349, 19.204], [8.177, 0.332, 21.544], [6.918, 0.328, 23.127], [3.262, 7.258, 17.185], [5.469, 0.426, 19.346], [8.208, 9.078, 23.494], [2.991, 4.105, 19.262], [6.669, 3.505, 15.856], [4.122, 3.812, 15.66], [2.924, 3.815, 21.565], [0.518, 9.075, 23.57], [4.334, 9.074, 22.035], [2.738, 10.206, 17.282], [1.669, 0.324, 23.145], [10.11, 9.572, 15.468], [0.205, 7.328, 21.748], [8.065, 4.007, 19.504], [5.769, 9.077, 23.556], [8.209, 5.581, 23.496], [9.64, 8.958, 19.996], [8.179, 7.325, 21.541], [0.051, 0.428, 18.43], [4.173, 1.923, 19.879], [5.447, 0.328, 21.742], [5.199, 6.871, 16.623], [10.396, 2.31, 17.977], [2.232, 2.192, 13.755], [9.427, 4.88, 15.061], [5.387, 7.433, 18.55], [1.733, 5.748, 19.105], [8.011, 4.634, 16.083], [0.366, 1.245, 14.012], [6.759, 5.355, 19.647], [1.638, 4.114, 12.729], [8.109, 10.047, 17.437], [8.268, 0.549, 14.273], [2.072, 4.041, 15.353], [2.955, 10.008, 11.421], [5.855, 0.603, 14.754], [1.559, 8.552, 16.321], [8.591, 8.168, 16.466], [1.658, 6.876, 14.699], [3.737, 7.49, 13.88], [4.492, 5.737, 15.118], [2.124, 0.152, 19.3], [9.509, 1.647, 16.218], [7.142, 1.348, 16.53]]}, "notes_on_the_results": {"known_limit": "Where our DFT code holds a lanthanide's 4f shell in the core, it uses pslibrary's PAW files with an added f projector. That projector was set by agreement with VASP, so a repeat in VASP isn't wholly independent. "}, "run_times": ["melt and quench of 2 cells with the learned potential PET-MAD, 64 runs (165 atoms): 2,456 to 5,057 s each on 4 vCPUs (AMD EPYC, Intel Xeon).", "r²SCAN relaxation in our DFT code, 128 runs (165 atoms): 150 to 1,393 s each on 16 vCPUs (AMD EPYC, Intel Xeon).", "HSE06 single point in our DFT code, 3 runs (165 atoms): 461 to 1,679 s each on 16 vCPUs (AMD EPYC, Intel Xeon)."]}